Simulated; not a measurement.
{"formula": "BaSrMgP2", "space_group": "Cmc2_1", "property": "Seebeck coefficient against doping and temperature", "of": {"carriers": "holes"}, "method": {"name": "Boltzmann equation at a constant relaxation time, on r²SCAN's bands with spin–orbit coupling and without rVV10", "program": "The DFT code and BoltzTraP2 26.3.1", "known_error": "In our only tests with gaps over 1 eV in r²SCAN, on three oxides and TiCoSb, whose gaps reach 2.2 eV, it fell short of all 14 measured coefficients, typically by a third. Our checks add no k-points between the lines that a note describes, so a value can occasionally be off by several times what they show, above all where many bands cross near an edge, as in a supercell."}, "notes": ["Each mass is that of one parabolic band with as many holes and the same conductivity or Seebeck coefficient.", "The values without an axis are for grains of all orientations side by side.", "While one sign of carrier conducts, the coefficient depends on how the relaxation time changes with energy, and not on its length. The second set of values has scattering in proportion to the density of states, which in doped crystals missed measurements by more, nearly always falling short, and sometimes had the wrong sign.", "The highest power factor is sought among the dopings of 10¹⁷ to 10²¹ per cm³ that give the coefficient the carriers' own sign, and leave the Fermi level within 0.5 eV of the gap.", "Doping only moves the Fermi level in the static crystal's bands, which is crude at 10²¹ per cm³. Phonon drag and polarons are left out, and whether the crystal can be so doped or so heated isn't calculated.", "The remaining notes are on the crystal's structure and ground state.", "The gap in r²SCAN+rVV10 is typically 20 to 30% too narrow, by our tests."], "structure": {"cell": {"a": 4.42, "b": 17.107, "c": 7.478}, "sites": [["Ba", "4a", 0, 0.203, 0], ["Sr", "4a", 0, 0.0341, 0.3181], ["Mg", "4a", 0, 0.4084, 0.1675], ["P", "4a", 0, 0.1631, 0.5862], ["P", "4a", 0, 0.445, 0.5211]], "relaxed_in": "r²SCAN+rVV10", "starting_structure": "a calculated one from the Open Quantum Materials Database"}, "values": {"net_doping_per_cm3": [1e+18, 1e+19, 1e+20, 1e+21], "seebeck_coefficient_microvolt_per_K": {"300 K": [508, 318, 162, 51], "600 K": [636, 439, 251, 96], "900 K": [695, 499, 305, 130]}, "seebeck_coefficient_with_scattering_by_density_of_states_microvolt_per_K": {"300 K": [393, 206, 77, 18], "600 K": [530, 334, 159, 42], "900 K": [595, 408, 219, 66]}, "seebeck_coefficient_by_axis_microvolt_per_K": {"a": {"300 K": [516, 326, 167, 52], "600 K": [642, 444, 255, 102], "900 K": [701, 507, 312, 140]}, "b": {"300 K": [495, 302, 140, 72], "600 K": [628, 431, 247, 118], "900 K": [703, 507, 315, 149]}, "c": {"300 K": [506, 316, 167, 43], "600 K": [634, 437, 248, 79], "900 K": [685, 488, 292, 108]}}, "conductivity_over_relaxation_time_1e18_per_ohm_m_s": {"300 K": [0.034, 0.34, 3.1, 23], "600 K": [0.028, 0.28, 2.7, 22], "900 K": [0.024, 0.24, 2.3, 19]}, "conductivity_over_relaxation_time_by_axis_1e18_per_ohm_m_s": {"a": {"300 K": [0.041, 0.4, 3.9, 29], "600 K": [0.036, 0.35, 3.4, 28], "900 K": [0.031, 0.31, 3.0, 26]}, "b": {"300 K": [0.02, 0.19, 1.6, 11], "600 K": [0.014, 0.14, 1.3, 11], "900 K": [0.012, 0.12, 1.2, 10]}, "c": {"300 K": [0.043, 0.41, 3.8, 30], "600 K": [0.035, 0.35, 3.4, 26], "900 K": [0.029, 0.28, 2.8, 21]}}, "undoped_seebeck_coefficient_microvolt_per_K": {"600 K": -452, "900 K": -338}, "undoped_seebeck_coefficient_with_scattering_by_density_of_states_microvolt_per_K": {"600 K": -956, "900 K": -683}, "undoped_seebeck_coefficient_by_axis_microvolt_per_K": {"a": {"600 K": -694, "900 K": -498}, "b": {"600 K": -363, "900 K": -242}, "c": {"600 K": 73, "900 K": 3}}, "undoped_conductivity_over_relaxation_time_1e18_per_ohm_m_s": {"600 K": 1.3e-05, "900 K": 0.0019}, "undoped_conductivity_over_relaxation_time_by_axis_1e18_per_ohm_m_s": {"a": {"600 K": 2.4e-05, "900 K": 0.0034}, "b": {"600 K": 6.2e-06, "900 K": 0.00082}, "c": {"600 K": 1e-05, "900 K": 0.0014}}, "undoped_carriers_of_each_sign_per_cm3": {"600 K": 140000000000000.0, "900 K": 2.2e+16}, "fermi_level_below_the_valence_band_top_eV": {"300 K": [-0.08, -0.01, 0.07, 0.22], "600 K": [-0.23, -0.11, 0.02, 0.21], "900 K": [-0.42, -0.24, -0.05, 0.18]}, "conductivity_mass_in_electron_masses": {"300 K": [0.82, 0.84, 0.91, 1.2], "600 K": [1.0, 1.0, 1.0, 1.3], "900 K": [1.2, 1.2, 1.2, 1.5]}, "seebeck_mass_in_electron_masses": {"300 K": [1.1, 1.2, 1.5, 1.7], "600 K": [1.5, 1.5, 1.6, 1.7], "900 K": [1.6, 1.6, 1.6, 1.7]}, "highest_power_factor_over_relaxation_time_1e10_W_per_m_K2_s": {"300 K": 9.0, "600 K": 23, "900 K": 34}, "doping_at_that_power_factor_per_cm3": {"300 K": 2e+20, "600 K": 4e+20, "900 K": 6e+20}, "seebeck_coefficient_at_that_power_factor_microvolt_per_K": {"300 K": 117, "600 K": 146, "900 K": 165}, "gap_of_these_bands_eV": 1.32}, "ground_state": {"method": "r²SCAN+rVV10", "program": "dft", "energy_above_hull_meV_per_atom": 0, "magnetic_order": "none"}, "notes_on_the_results": {"notes": ["The bands have a gap of 1.32 eV, against a gap of 1.34 eV without spin–orbit coupling.", "Within 0.3 eV of their top, the valence bands have maxima at Γ (one valley), at Γ (one valley, 0.05 eV lower) and at Γ (one valley, 0.23 eV lower).", "The sums count the calculated bands' states within 1.2 eV of the band edges, with BoltzTraP2's limit on the Fermi function's argument (fd._FD_XMAX) set to 60. For the second set, our script finds the mean squared velocity at each energy in bins of 0.005 meV, on up to eight randomly shifted k-meshes.", "BoltzTraP2 interpolated the bands from 328 k-points that symmetry leaves distinct, and misses further points near the edges by about 2 meV. The crystal's lattice planes lie up to 8.6 Å apart, so each k-point near a band edge was put on a line of 16 across the zone, at right angles to those planes. As a check, the sums were repeated with lines of half as many, and with a Fourier series that is smoother from one line to the next, each time with other random shifts. That changes the given tables of Seebeck coefficients and conductivities by 1% or less, with a coefficient's size taken as at least 86 μV/K and at most 500.", "At 900 K and light doping, the undoped crystal's own electrons and holes shrink the second set's values. Those values then hang on the gap.", "The undoped values hang on the gap, and the coefficient above all on the assumption that electrons and holes have the same relaxation time. At 600 and 900 K they hold only for a perfect crystal, since a real one's defects can outnumber so few carriers. At 300 K so few carriers cross the gap that they aren't given."]}, "run_times": {"this_property": ["r²SCAN single point, 2 runs (10 atoms): 9 s (45 k-points) and 19 s (160 k-points) on 4 vCPUs (AMD EPYC).", "r²SCAN single point with band energies, 3 runs (10 atoms, 45 k-points): from 10 s (bands at 8 k-points) to 23 s (bands at 62 k-points) on 4 vCPUs (AMD EPYC), summing to 44 s.", "r²SCAN+SOC single point with band energies, 3 runs (10 atoms, 45 k-points): from 18 s (bands at 37 k-points) to 29 s (bands at 67 k-points) on 16 vCPUs (AMD EPYC), summing to 74 s.", "r²SCAN+SOC single point with band energies (10 atoms, 45 k-points, bands at 172 k-points): 2.7 min on 16 vCPUs (Intel Xeon).", "BoltzTraP2, band interpolation and Boltzmann transport, 3 runs (10 atoms, 22 bands): from 26 s to 31 s (both of those: 328 irreducible k-points) on 4 vCPUs (AMD EPYC), summing to 86 s.", "BoltzTraP2, band interpolation and search for valleys (10 atoms, 22 bands, 162 irreducible k-points): 3 s on 4 vCPUs (AMD EPYC).", "Together these used 73 vCPU-minutes."]}}